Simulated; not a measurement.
{"formula": "Ni2Ge", "space_group": "Pnma", "property": "electric field gradients and quadrupole couplings", "method": {"name": "r²SCAN", "program": "our DFT code", "known_error": "In our tests on 74 crystals, 83 quadrupole couplings of various elements lay typically 10% from the measured ones, and within 25% four times in five, though small ones can be far off."}, "notes": ["The gradients are for atoms at rest. Vzz is the tensor's principal value of largest size. A coupling is the size of eQVzz/h, for the isotope's tabulated quadrupole moment Q (Stone, IAEA, INDC(NDS)-0833, 2021). A site's number counts its element's sites in the structure's order."], "caution": "Some of these results are doubtful; see the notes after them.", "values": {"sites": {"Ni1": {"Vzz_1e21_V_per_m2": -1.87, "asymmetry": 1.0, "isotope": "61Ni", "quadrupole_coupling_size_MHz": 7.31, "highest_NQR_line_MHz": 4.22}, "Ni2": {"Vzz_1e21_V_per_m2": 1.2, "asymmetry": 0.59, "isotope": "61Ni", "quadrupole_coupling_size_MHz": 4.69, "highest_NQR_line_MHz": 2.48}, "Ge": {"Vzz_1e21_V_per_m2": 7.58, "asymmetry": 0.24, "Vzz_axis": "at 90° to its shortest bond (to Ni)", "isotope": "73Ge", "quadrupole_coupling_size_MHz": 35.9, "highest_NQR_line_MHz": 5.96}}}, "structure": {"cell": {"a": 5.092, "b": 3.789, "c": 7.189}, "sites": [["Ni", "4c", 0.0438, 0.25, 0.2073], ["Ni", "4c", 0.1712, 0.25, 0.5606], ["Ge", "4c", 0.2123, 0.25, 0.8867]], "relaxed_in": "r²SCAN", "starting_structure": "a calculated one from the Materials Project"}, "ground_state": {"method": "r²SCAN", "program": "our DFT code", "energy_above_hull_meV_per_atom": 3, "magnetic_order": "none"}, "notes_on_the_results": {"notes": ["By Löwdin's projections, Ge's p orbital along the axis of Vzz holds 1.00 electrons, and the two across it 1.11 each on average. These counts move charge from anions to cations, so they compare only between sites with like neighbours, and to about 0.03 electron. So small an imbalance says little about the gradient.", "The gradient at Ni1 and Ni2 is less sure than the known error says. In our repeats of gradients over 0.3 × 10²¹ V/m² that passed our other checks, our DFT code's and VASP's sizes differed by over a quarter at 17 of 48 sites of Ni and 12 of 44 of Ir, against 4% of all others.", "At Ni1 and Ni2, a coarser mesh of k-points may change the gradient by up to a quarter, or by 0.04 × 10²¹ V/m² where it is small.", "Where the asymmetry is near 1, Vzz's sign and axis say little."]}, "run_times": {"this_property": ["Our DFT code, r²SCAN single point with electric field gradients (12 atoms, 1,296 k-points): 40 s on 16 vCPUs (Intel Xeon).", "Our DFT code, r²SCAN single point with electric field gradients (12 atoms, 630 k-points): 61 s on 4 vCPUs (Intel Xeon).", "Our DFT code, r²SCAN single point (12 atoms, 630 k-points): 78 s on 4 vCPUs (Intel Xeon).", "Together these used 20 vCPU-minutes."]}}